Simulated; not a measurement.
{"compound": "C3H6Cl6Si3", "formula": "C3H6Cl6Si3", "g_per_mol": 339.0, "smiles": "Cl[Si]1(Cl)C[Si](Cl)(Cl)C[Si](Cl)(Cl)C1", "crystal": "The start is a measured structure (at 293 K, Hong et al., 2010, doi:10.1021/om901071k; COD 4067686). As it's used here, it's in P-1 and is made of molecules, with 2 C3H6Cl6Si3 in a primitive cell.", "method": "Plane-wave PAW DFT in VASP 6.6.1, at 520 eV, without spin–orbit coupling. rev-vdW-DF2 relaxed the crystal, with its cell and in its starting symmetry unless a mode at Γ proved clearly unstable, and the free molecule. r²SCAN-D4, r²SCAN+rVV10 and, in all but the dearest crystals, PBE0-D4 are single points on those structures. The compound is taken to stay this crystal and to evaporate whole: melting, other crystal forms, the loss of a ligand and decomposition weren't calculated, so a value doesn't show that it can be sublimed. Each molecule is in a cube that keeps it over 9 Å from its images, with a dipole correction. The crystal's k-mesh is 3×2×2 for its energies, in a primitive cell of 6.2×8.2×12.7 Å. PBE0's exact exchange is cut off at 7 Å in both phases. No larger or smaller molecule was tried in the vapour. Every method shares rev-vdW-DF2's harmonic vibrations. The crystal has no thermal expansion or disorder, which overstates the entropy of sublimation and the pressure. The gas is ideal, with one conformer and any mirror image. Above its melting point the real pressure is the liquid's, which is lower. The vibrations come from finite differences, of 0.015 Å in the gas and 0.015 Å in the crystal, in a cell of 108 atoms at one k-point, with Phonopy and no dipole–dipole correction. Imaginary modes count as real, and none as under 8 cm⁻¹.", "known_errors": ["In a check against measurements, rev-vdW-DF2 met our marks for enthalpies and temperatures, but missed our mark for changes between like compounds. They're mostly halides, carbonyls, cyclopentadienyls and β-diketonates, with no amide or alkoxide. Some vibrations, single points and gases' shapes were redone after its first scores.", "On 69 measured crystals the enthalpy's mean error was 13% in rev-vdW-DF2, 13% in r²SCAN-D4, 19% in r²SCAN+rVV10 and 11% in PBE0-D4, with biases of +8%, +3%, +17% and +3%. Part of that is the measurements', as two of one compound differ by 13% on average, in the 39 that have several. In rev-vdW-DF2 the change between 92 like pairs was off by 14 kJ/mol (81% of its mean size), with the right sign in 40 of the 53 changes of 10 kJ/mol or more.", "On 29, the kelvins at which a measured pressure is reached were off by 8%, 12%, 8% and 12%, in that order of methods, and the pressures by a mean 1.0, 1.6, 1.0 and 1.7 powers of ten. For the 16 metal-organics, hypothetical packings included, log10 of the calculated pressure over the measured one averaged +1.2, +1.9, +0.1 and +2.4, and 9 M(acac)3's entropies of sublimation were 12 to 20% too high, which r²SCAN+rVV10's high enthalpies offset.", "Hypothetical packings were off by 24% in 25 enthalpies and 15% in 6 temperatures, in rev-vdW-DF2. The worst temperature, ZrBr4's, was off by -44%.", "A second DFT program, our DFT code, repeated 44 early crystals' static energies on the same structures. It differed by a mean 1.5% in r²SCAN+rVV10, but was always lower in rev-vdW-DF2: by 4 to 7% for compounds with carbon, and by up to 18% for halides.", "In small crystals, 680 eV (six tested) or finer grids (five) moved the static energies by 0.6% at most. Another 3 Å on the least vacuum and the mesh's least repeat (eleven) moved them by up to 0.3%, or 2% in SbI3. A larger cell for the vibrations moved six crystals' entropies by up to 1.6%, and their lowest optical modes by up to 7%, but in 39 whose first cell had forces of over 0.04 eV/Å it moved the entropy by up to 6%, and in 17 of those a low mode by 10 to 58%. ", "For a random 30 early molecules of over 35 atoms, a longer search of the gas's shapes, from another seed, gained at most 0.6 kJ/mol (0.3% of the static energy). "], "spin": {"net_unpaired_electrons": "0", "about": "No other spin of the crystal's own molecule was calculated."}, "sublimation": [{"change": "C3H6Cl6Si3, crystal → C3H6Cl6Si3, gas", "static_energy_kJ_per_mol": {"rev-vdW-DF2": 107.5, "r²SCAN-D4": 90.3, "r²SCAN+rVV10": 102.3, "PBE0-D4": 103.1, "range": "17.2 kJ/mol, 17% of their mean size"}, "enthalpy_at_298_K_kJ_per_mol": {"rev-vdW-DF2": 103.1, "r²SCAN-D4": 85.8, "r²SCAN+rVV10": 97.9, "PBE0-D4": 98.6, "range": "17.3 kJ/mol, 18% of their mean size"}, "entropy_at_298_K_and_1_bar_J_per_mol_K": 206, "zero_point_change_kJ_per_mol": -2.1}], "vapour_pressure_over_the_crystal": {"°C": [25, 75, 125, 175], "log10_Pa": {"r²SCAN-D4": [0.7, 2.9, 4.4, 5.7], "r²SCAN+rVV10": [-1.4, 1.1, 2.9, 4.3], "PBE0-D4": [-1.5, 0.9, 2.8, 4.2]}, "K_at_which_it_is_133_Pa_(1_Torr)": {"rev-vdW-DF2": 396, "r²SCAN-D4": 329, "r²SCAN+rVV10": 376, "PBE0-D4": 379, "range": "67 K, 18% of their mean size"}}, "parts_of_the_first_static_energy_kJ_per_mol": {"parting_the_rigid_molecules_in_rev-vdW-DF2": 111.7, "their_relaxing_in_the_gas_in_rev-vdW-DF2": -4.1, "the_D4_term_of_r²SCAN-D4": 61.7, "the_D4_term_of_PBE0-D4": 116.1}, "in_rev-vdW-DF2": {"mean_bonds_Å": {"measured": {"Si–Cl": 2.048, "Si–C": 1.855}, "relaxed_crystal": {"Si–Cl": 2.068, "Si–C": 1.867}, "gas": {"Si–Cl": 2.06, "Si–C": 1.868}}, "crystal": {"density_g_per_cm3": 1.857, "short_contacts_between_molecules_Å": {"Cl···H": 2.83, "Cl···Cl": 3.51, "Cl···C": 3.72}, "lowest_optical_modes_at_Γ_cm-1": "38 39 42 47 51 56 56 62 72 76 81 89", "space_group": "P-1", "hall_symbol": "-P 1", "cell_Å_and_degrees": [6.228, 8.15, 12.674, 74.027, 81.248, 80.54], "fractional_sites": "Cl 0.0180 0.0127 0.2465; Cl 0.5436 0.9382 0.1581; Cl 0.3399 0.3181 0.5484; Cl 0.9036 0.2387 0.4637; Cl 0.1566 0.7345 0.0513; Cl 0.7926 0.4778 0.1873; Si 0.3121 0.1108 0.2199; Si 0.2164 0.3023 0.4092; Si 0.1237 0.5048 0.1689; C 0.3892 0.1300 0.3524; C 0.2897 0.3247 0.1169; C 0.2004 0.5141 0.3038; H 0.5599 0.1615 0.3356; H 0.3893 0.0048 0.4143; H 0.4584 0.3589 0.0918; H 0.2275 0.3142 0.0423; H 0.3647 0.5573 0.2876; H 0.0857 0.6120 0.3361"}, "gas": {"C3H6Cl6Si3": {"search": "The learned potential OrbMol-v2 relaxed 8 shaken starts, with any groups turned, and no other isomer tried. DFT relaxed the shape that it has in the crystal's start, and the potential's lowest. They ended within 0.3 kJ/mol.", "dipole_D": 2.15, "symmetry_within_0.3_Å": {"symmetry_number": 3}, "lowest_modes_cm-1": "49 49 65 89 108 108 137 137 140 150 150 219", "structure_Å": "Cl 0.003 -2.818 -0.083; Cl 2.509 -2.013 -2.119; Cl 1.871 2.124 2.613; Cl -0.383 -0.319 2.774; Cl -2.138 2.264 -2.268; Cl -2.804 -0.235 -0.173; Si 1.041 -1.239 -0.890; Si 0.721 0.835 1.481; Si -1.289 0.905 -0.965; C 1.857 -0.247 0.466; C -0.103 -0.178 -1.920; C -0.415 1.844 0.393; H 2.592 0.423 -0.020; H 2.426 -0.919 1.130; H 0.536 0.495 -2.523; H -0.662 -0.811 -2.628; H 0.209 2.617 -0.096; H -1.154 2.375 1.016"}}}, "run_times": ["r²SCAN single point on a molecule, to choose its spin, in VASP (18 atoms): 41 s on 16 vCPUs (AMD EPYC).", "rev-vdW-DF2 relaxation of a crystal and its cell in VASP (36 atoms): 210 s on 16 vCPUs (AMD EPYC).", "rev-vdW-DF2 force constants of a crystal by finite differences in VASP (108 atoms): 6,014 s on 16 vCPUs (Intel Xeon).", "phonons and free energies from the force constants, in Phonopy (36 atoms): 2 s on 4 vCPUs (Intel Xeon).", "single points on a crystal, up to r²SCAN+rVV10, in VASP (36 atoms): 119 s on 16 vCPUs (AMD EPYC).", "single points on a crystal, up to PBE0, in VASP (36 atoms): 1,520 s on 16 vCPUs (AMD EPYC).", "rev-vdW-DF2 single point on a molecule in its crystal's shape, in VASP (18 atoms): 65 s on 16 vCPUs (AMD EPYC).", "a search of a molecule's shapes, with the learned potential OrbMol-v2 (18 atoms): 14 s on 8 vCPUs (AMD EPYC).", "rev-vdW-DF2 relaxation of a molecule in VASP, 2 runs (18 atoms): 118 to 142 s each on 16 vCPUs (AMD EPYC).", "rev-vdW-DF2 force constants of a molecule by finite differences in VASP (18 atoms): 1,078 s on 16 vCPUs (Intel Xeon).", "single points on a molecule, up to r²SCAN+rVV10, in VASP (18 atoms): 192 s on 16 vCPUs (Intel Xeon).", "single points on a molecule, up to PBE0, in VASP (18 atoms): 67 s on 16 vCPUs (Intel Xeon)."]}